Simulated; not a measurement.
{"formula": "SrGa2Sb2O7", "space_group": "R32", "property": "surface energy and band edges", "of": {"face": "(0 1 -1 2)", "termination": "half a plane of O, with Sb at 0.21 Å beneath it as cut"}, "method": {"name": "r²SCAN on a slab, with HSE06 for the band edges that are marked so", "program": "dft", "known_error": "In our tests on ten faces, ionisation energies were on average 0.4 eV off in HSE06 and 0.8 in r²SCAN, and up to 1.1 and 1.7 too low (MgO), and seven faces' affinities 0.3 and 0.4 eV off on average, and up to 0.9 and 1.2; the surface energy is untested."}, "notes": ["The band edges are the crystal's own, and leave out the face's states in the gap.", "The cut leaves half of one plane on each side, and a face that ends in a whole plane can have very different values.", "The cut breaks 4.3 Sb–O (1.97 Å) and 4.3 Sr–O (2.58 Å) bonds per nm², for the two new faces together.", "The slab is bare and stoichiometric. A learned potential (PET-OMat) chose its cut and starting positions, from which r²SCAN relaxed it, with its middle held. A reconstruction may have been missed.", "The values leave out spin–orbit coupling.", "The remaining notes are on the crystal's structure and ground state.", "The gap in r²SCAN is typically 20 to 30% too narrow, by our tests."], "caution": "Some of these results are doubtful; see the notes after them.", "structure": {"cell": {"a": 5.422, "c": 23.914}, "sites": [["Sr", "3a", 0, 0, 0], ["Ga", "6c", 0, 0, 0.4249], ["Sb", "6c", 0, 0, 0.2232], ["O", "3b", 0, 0, 0.5], ["O", "18f", 0.0102, 0.6267, 0.9343]], "relaxed_in": "r²SCAN", "starting_structure": "a calculated one, made by putting other elements into a structure from the Materials Project or the Crystallography Open Database and relaxing it with the learned potential PET-OMat", "slab": {"atoms": 60, "thickness_A": 21.9, "surface_cell": {"a": 5.42, "b": 8.56, "gamma": 90.0}}}, "values": {"surface_energy_J_per_m2": 0.79, "ionisation_energy_eV": 6.28, "electron_affinity_eV": 2.66, "ionisation_energy_hse06_eV": 6.74, "electron_affinity_hse06_eV": 2.41, "gap_at_face_eV": 3.14, "filled_surface_states_above_valence_top_eV": 0.48, "tensile_surface_stress_averaged_over_directions_N_per_m": 0.9, "outer_atoms_move_out_from_slab_middle_A": {"O": -1.25}}, "ground_state": {"method": "r²SCAN", "program": "dft", "energy_above_hull_meV_per_atom": 32, "magnetic_order": "none"}, "notes_on_the_results": {"notes": ["Relaxing moves O atoms by up to 2.1 Å, so the values are of a face that has rearranged, and may no longer end as it was cut.", "Another cut of this face, which the learned potential puts about as low or lower, wasn't calculated to the end or failed a check."]}, "run_times": {"this_property": ["The learned potential PET-OMat, first guess at the structure, which DFT may not use (12 atoms): 10 s on 4 vCPUs (Intel Xeon).", "The learned potential PET-OMat, screening and relaxations of candidate slabs, 3 runs (at most 128 atoms): from 94 s (1 face) to 9.8 min (13 faces) on 16 vCPUs, summing to 13 min.", "r²SCAN relaxation in a fixed cell, 7 runs (6 k-points, cell with vacuum): from 20 s (60 atoms, 6 steps) to 41 s (72 atoms, 7 steps) on 16 vCPUs, summing to 3.5 min.", "r²SCAN relaxation in a fixed cell, 2 runs (6 k-points, cell with vacuum): 55 s (48 atoms, 6 steps) and 93 s (36 atoms, 9 steps) on 4 vCPUs.", "r²SCAN single point, 8 runs: from 12 s (12 atoms, 56 k-points) to 1.8 min (36 atoms, 12 k-points, cell with vacuum) on 4 vCPUs, summing to 5.2 min.", "r²SCAN single point, 9 runs (cell with vacuum): from 14 s (48 atoms, 6 k-points) to 42 s (72 atoms, 12 k-points) on 16 vCPUs (AMD EPYC), summing to 3.9 min.", "r²SCAN single point with band energies, 4 runs (cell with vacuum): from 64 s (60 atoms, 8 k-points, bands at 18 k-points) to 91 s (72 atoms, 12 k-points, bands at 18 k-points) on 16 vCPUs (AMD EPYC), summing to 4.9 min.", "r²SCAN single point with band energies, 2 runs (12 atoms, bands at 1 k-point): 7 s (36 k-points) and 8 s (32 k-points) on 4 vCPUs (AMD EPYC).", "HSE06 single point with band energies (12 atoms, 36 k-points, bands at 2 k-points): 23 s on 16 vCPUs (AMD EPYC).", "HSE06 single point, 4 runs (6 k-points, cell with vacuum): from 66 s (36 atoms) to 99 s (48 atoms) on 16 vCPUs (AMD EPYC), summing to 5.5 min.", "Together these used 8.9 vCPU-hours.", "These runs were for 5 cuts of its faces together."]}}